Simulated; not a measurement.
{"formula": "Y3CrO6", "space_group": "R-3", "property": "refractive index and optical absorption", "method": {"name": "r²SCAN+U by independent particles, moved to HSE06's gap, without excitons, local fields, phonons or spin–orbit coupling", "program": "dft", "known_error": "We have no test on magnets, and in our tests on 54 other crystals with direct gaps over 1.2 eV, it missed the refractive index measured below the gap by 3% on average."}, "notes": ["In a magnet one shift for all transitions is crude, and those within an ion's own shell, which colour many such crystals, are missing.", "The onsets share the error of HSE06's gap. In our tests on 44 magnetic insulators of 3d metals, HSE06 missed the measured gap, mostly an edge of absorption, by 0.7 eV on average, and was usually too wide.", "Coordinates of k are in the reciprocal axes of the conventional cell.", "The remaining notes are on the crystal's structure and ground state.", "In our tests on oxides, the gap in r²SCAN with a U missed measured ones by 0.5 eV on average, and was about as often too wide as too narrow.", "r²SCAN+U can choose the wrong magnetic order, or give one to a crystal that really has none."], "caution": "The crystal's structure or ground state is in some doubt; see the notes after the results.", "values": {"refractive_index_at_long_wavelengths": 1.93, "electronic_permittivity": 3.71, "refractive_index_at_589_nm": 1.96, "refractive_index_at_589_nm_by_polarisation": {"across c": 1.96, "along c": 1.94}, "birefringence_at_long_wavelengths": 0.02, "birefringence_at_589_nm": 0.021, "abbe_number": 44, "onset_of_direct_absorption_at_1_per_μm_eV": 5.02, "onset_above_band_gap_eV": 0.17, "onset_of_direct_absorption_at_10_per_μm_eV": 6.3, "direct_absorption_at_589_nm_per_μm": 0, "efficiency_of_an_ideal_solar_cell_0.5_μm_thick_by_direct_absorption_percent": 0.0}, "structure": {"cell": {"a": 9.345, "c": 10.662}, "sites": [["Y", "18f", 0.0426, 0.2676, 0.2017], ["Cr", "3a", 0, 0, 0], ["Cr", "3b", 0, 0, 0.5], ["O", "18f", 0.0279, 0.1841, 0.8868], ["O", "18f", 0.0284, 0.2021, 0.4031]], "relaxed_in": "r²SCAN+U (U = 1 eV on Cr)", "starting_structure": "a calculated one from the Alexandria database"}, "ground_state": {"method": "r²SCAN+U", "program": "dft", "energy_above_hull_meV_per_atom": 30, "magnetic_order": "ferromagnetic", "kind_of_order_is_decided_in_this_method": false}, "notes_on_the_results": {"notes": ["Every transition is moved up by 1.49 eV, which makes the least direct gap 4.85 eV, as in HSE06. That is also its band gap.", "The transition across r²SCAN+U's least direct gap, at the zone-boundary point k = (0.5, 0.5, 0), is forbidden or nearly so: its Kane energy 2|p|²/m is under 0.01 eV. The first transition at that point whose mean Kane energy is 1 eV or more lies 2.18 eV higher.", "The polarisations' onsets lie close together: their spread, from where one reaches 1 per μm to where all do, is 0.03 eV.", "Up to 12 eV, the mean ε₂, smoothed, has peaks of 0.26 at 5.5 eV, 5.4 at 8.5 eV and 5.1 at 10.2 eV.", "The remaining notes are on the crystal's structure and ground state.", "The magnetic order is undecided, since the lowest states are too close to rank with confidence."]}, "run_times": {"this_property": ["HSE06 single point with band energies (20 atoms, 3×3×3 k-mesh, bands at 3 k-points, spin-polarised): 61 s on 16 vCPUs (AMD EPYC).", "r²SCAN+U single point with independent-particle optics, 2 runs (20 atoms, 160 k-points, spin-polarised): 37 s (1 k-point for the optics, 72 empty bands) and 14 min (99 empty bands) on 16 vCPUs (AMD EPYC).", "Together these used 4.3 vCPU-hours."]}}